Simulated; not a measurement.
{"reaction": "[Bi(OtBu)3]2 → 2 Bi(OtBu)3", "what": "Splitting the dimer of tris(tert-butoxo)bismuth, in the gas", "ligands": {"OtBu": "tert-butoxo"}, "about": "Each species is calculated as one uncharged molecule in vacuum, in its lowest form found, whatever its form in a real solid, liquid or vapour. Molecules are chosen to fill series, and some have never been made.", "series": ["Splitting the dimer of M(OtBu)3, in the gas", "Splitting the dimer of BiZ3, in the gas"], "method": {"program": "The DFT code, in Gaussian basis sets, with all electrons and scalar relativity (X2C).", "structures": "Shapes, conformers and spins were searched with the learned potential OrbMol-v2. The lowest few of each spin were then relaxed in PBE0-D3(BJ), which also gave the harmonic vibrations. That used x2c-TZVPPall on C and H, and the energies' basis on other atoms.", "energies": "Single points on those structures, each with a search for lower electronic states, in x2c-TZVPPall (quadruple zeta from K on) with added diffuse functions, and with no counterpoise correction. Open shells are unrestricted, and so is a singlet where that lowers it. Each species has the spin that is lowest in ωB97M-V, which is the main method. ωB97M(2) is a double hybrid.", "thermal_terms": "An ideal gas at 1 bar, of rigid rotors with PBE0-D3(BJ)'s unscaled harmonic vibrations. The entropy of modes under about 100 cm⁻¹ is damped by Grimme's formula. Only one conformer counts, so entropies and free energies of floppy molecules are rough. All the methods share these terms, and the spin–orbit shift.", "charges_and_bond_orders": "Intrinsic charges and spin populations come from the DFT code's own form of intrinsic atomic orbitals, and bond orders are Wiberg–Mayer indices in similar orbitals.", "spin_orbit_coupling": "Its shift is that of self-consistent two-component PBE0, in a triple-zeta basis with spin–orbit core potentials on heavy atoms. A light degenerate radical has its first-order lowering instead, and a free F, Cl or Br atom has its hydride's shift plus that lowering (an atom's from the DFT code's built-in PBE atom)."}, "check_against_measurements": "This reaction counts as unchecked, as the check had too few cases like it. On 20 measured enthalpies of splitting dimers (halides of Li, Na, K, Al, Ga, In, Sn and Fe, and Al2Me6), ωB97M-V is off by a mean of 5 kJ/mol (3.1%), and passes the marks that were set beforehand.", "check_of_the_search": "Of 139 random reactions that were searched again, with 2.5 times the effort and other random starts, 0 of 263 species and 2 of 32 saddles came out over 4 kJ/mol lower. The largest fall in a barrier was 41 kJ/mol (13%). The reaction enthalpies moved by a mean of 0.1 kJ/mol (0.04%). That leaves out 1 whose repeat hadn't ended.", "products_less_reactants": {"enthalpy_at_298_K_kJ_per_mol": {"ωB97M-V": 73.5, "PBE0-D3(BJ)": 67.3, "r²SCAN-D4": 59.5, "ωB97M(2)": 65.9}, "agreement": "The 4 values agree on its sign. They span 14 kJ/mol, or 19% of ωB97M-V's.", "its_parts_kJ_per_mol": {"ωB97M-V electronic energy": 82.7, "spin–orbit shift": -3.6, "PBE0-D3(BJ) zero-point energy": -3.9, "heating to 298 K": -1.7}, "PBE0-D3(BJ)_entropy_at_298_K_J_per_mol_K": 231, "ωB97M-V_Gibbs_energy_at_1_bar_kJ_per_mol": {"298 K": 5, "500 K": -45, "700 K": -93}, "D3(BJ)_dispersion's_part_of_PBE0's_value_kJ_per_mol": 57.5}, "ceilings_on_the_rate": {"method": "A rough ceiling, as no path was searched: the equilibrium constant, times the rate at which the two products would rejoin if every collision of hard spheres 5 Å across did so, and at most kT/h. A barrier to rejoining, a change of spin or the need to line up makes the real rate lower, perhaps by powers of ten. It's the forward rate alone, in the high-pressure limit, so a small molecule at a reactor's pressure can be far slower, and a surface far faster. The rates aren't checked against measurements, and an error of 10 kJ/mol changes one 8-fold at 300 °C. The methods share their entropies, whose error can be tenfold too, and isn't in the spread.", "200 °C": "In every method it's at the cap that kT/h sets, 10^13.0 per s, so the energies don't limit it.", "300 °C": "In every method it's at the cap that kT/h sets, 10^13.1 per s, so the energies don't limit it.", "400 °C": "In every method it's at the cap that kT/h sets, 10^13.1 per s, so the energies don't limit it."}, "species": [{"species": "[Bi(OtBu)3]2", "name": "tris(tert-butoxo)bismuth dimer", "formula": "C24H54Bi2O6", "spin": "singlet", "starts_relaxed": {"by the learned potential": 88, "by DFT, until clearly higher": 4}, "in_PBE0-D3(BJ)": {"bonds_to_the_centre": [{"ligand": "OtBu", "count": 2, "binds": "bridging", "distances_Å": {"Bi–O": [2.097, 2.776]}, "sum_of_those_bonds'_orders": 0.78, "ligand's_intrinsic_charge_e": -0.47}, {"ligand": "OtBu", "count": 2, "distances_Å": {"Bi–O": 2.101}, "bond_order": 0.64, "relaxed_force_constant_N_per_m": 206, "ligand's_intrinsic_charge_e": -0.51}, {"ligand": "OtBu", "count": 2, "distances_Å": {"Bi–O": 2.053}, "bond_order": 0.74, "relaxed_force_constant_N_per_m": 239, "ligand's_intrinsic_charge_e": -0.48}], "angles_degrees": {"O–Bi–O": [75, 84, 93, 98, 168]}, "distance_between_the_centres_Å": 3.883, "bond_order_between_the_centres": 0.0, "centre's_charge_e": {"intrinsic": 1.46, "Bader": 1.87}, "dipole_moment_D": 0.01, "highest_filled_level_eV": -6.81, "orbital_gap_eV": 6.11, "zero_point_energy_kJ_per_mol": 1976.4, "entropy_at_298_K_J_per_mol_K": 1069, "strongest_harmonic_infrared_bands_[cm⁻¹,km/mol]": [[972, 393], [983, 277], [1212, 580], [1224, 301], [3129, 371]], "atoms_Å": "Bi 0.000 0.000 0.000; C -1.503 -3.115 -0.385; C -2.280 -1.975 -1.028; C -2.829 -2.429 -2.374; C -3.428 -1.528 -0.135; O -1.405 -0.868 -1.292; H -2.146 -3.985 -0.237; H -1.122 -2.814 0.593; H -0.675 -3.407 -1.031; H -2.030 -2.810 -3.012; H -3.339 -1.602 -2.875; H -3.558 -3.229 -2.229; H -3.053 -1.198 0.833; H -4.127 -2.353 0.021; H -3.973 -0.707 -0.605; C -1.705 -0.462 3.988; C -0.530 -0.483 3.020; C 0.322 0.768 3.222; C 0.316 -1.732 3.250; O -1.088 -0.522 1.720; H -2.333 -1.340 3.827; H -1.366 -0.461 5.026; H -2.313 0.428 3.817; H 1.217 0.749 2.592; H -0.251 1.663 2.974; H 0.664 0.848 4.256; H -0.289 -2.627 3.095; H 1.157 -1.764 2.550; H 0.724 -1.760 4.263; C -2.797 2.209 0.940; C -1.906 2.588 -0.234; C -1.598 4.079 -0.190; C -2.590 2.240 -1.552; O -0.644 1.943 -0.151; H -2.998 1.139 0.951; H -3.749 2.743 0.885; H -2.311 2.470 1.881; H -1.089 4.329 0.742; H -2.516 4.668 -0.255; H -0.948 4.357 -1.021; H -3.536 2.777 -1.652; H -2.785 1.170 -1.608; H -1.949 2.521 -2.391; Bi -0.393 -0.427 -3.839; C 1.105 2.691 -3.460; C 1.882 1.554 -2.814; C 2.430 2.012 -1.468; C 3.032 1.107 -3.705; O 1.009 0.446 -2.548; H 1.746 3.562 -3.609; H 0.725 2.387 -4.438; H 0.275 2.983 -2.815; H 1.629 2.392 -0.831; H 2.941 1.188 -0.965; H 3.156 2.814 -1.614; H 2.659 0.775 -4.672; H 3.730 1.933 -3.861; H 3.578 0.288 -3.232; C 1.323 0.008 -7.825; C 0.145 0.042 -6.861; C -0.710 -1.208 -7.056; C -0.697 1.291 -7.106; O 0.697 0.092 -5.559; H 1.953 0.886 -7.670; H 0.987 -0.001 -8.864; H 1.927 -0.882 -7.644; H -1.609 -1.180 -6.430; H -0.142 -2.103 -6.797; H -1.048 -1.297 -8.090; H -0.089 2.185 -6.957; H -1.540 1.331 -6.410; H -1.100 1.311 -8.121; C 2.193 -2.661 -2.276; C 1.514 -3.014 -3.594; C 2.408 -2.635 -4.767; C 1.209 -4.506 -3.637; O 0.251 -2.371 -3.682; H 1.551 -2.942 -1.438; H 3.140 -3.196 -2.172; H 2.386 -1.590 -2.221; H 2.606 -1.565 -4.780; H 3.360 -3.167 -4.709; H 1.924 -2.898 -5.709; H 2.128 -5.093 -3.568; H 0.558 -4.782 -2.806; H 0.703 -4.758 -4.569"}}, {"species": "Bi(OtBu)3", "name": "tris(tert-butoxo)bismuth", "formula": "C12H27BiO3", "spin": "singlet", "starts_relaxed": {"by the learned potential": 48, "by DFT, until clearly higher": 2}, "in_PBE0-D3(BJ)": {"bonds_to_the_centre": [{"ligand": "OtBu", "count": 1, "distances_Å": {"Bi–O": 2.053}, "bond_order": 0.74, "relaxed_force_constant_N_per_m": 262, "ligand's_intrinsic_charge_e": -0.47}, {"ligand": "OtBu", "count": 1, "distances_Å": {"Bi–O": 2.075}, "bond_order": 0.69, "relaxed_force_constant_N_per_m": 238, "ligand's_intrinsic_charge_e": -0.49}, {"ligand": "OtBu", "count": 1, "distances_Å": {"Bi–O": 2.039}, "bond_order": 0.78, "relaxed_force_constant_N_per_m": 268, "ligand's_intrinsic_charge_e": -0.47}], "angles_degrees": {"O–Bi–O": [93, 97, 100]}, "centre's_charge_e": {"intrinsic": 1.43, "Bader": 1.8}, "dipole_moment_D": 2.48, "highest_filled_level_eV": -7.02, "orbital_gap_eV": 6.4, "zero_point_energy_kJ_per_mol": 986.2, "entropy_at_298_K_J_per_mol_K": 650, "strongest_harmonic_infrared_bands_[cm⁻¹,km/mol]": [[968, 444], [1212, 425], [1386, 119], [3047, 106], [3132, 226]], "atoms_Å": "Bi 0.000 0.000 0.000; C -3.785 0.746 1.846; C -2.668 1.271 0.956; C -3.044 1.092 -0.511; C -2.394 2.740 1.251; O -1.513 0.509 1.291; H -3.497 0.836 2.894; H -4.707 1.310 1.690; H -3.978 -0.307 1.633; H -3.970 1.620 -0.744; H -2.266 1.500 -1.162; H -3.196 0.034 -0.742; H -3.276 3.351 1.045; H -2.129 2.863 2.303; H -1.563 3.095 0.641; C 0.589 2.071 -2.912; C 1.229 2.369 -1.561; C 1.424 3.870 -1.395; C 2.572 1.657 -1.443; O 0.351 1.978 -0.518; H 0.438 0.994 -3.042; H -0.382 2.564 -2.984; H 1.215 2.417 -3.737; H 0.461 4.380 -1.450; H 2.077 4.271 -2.173; H 1.867 4.082 -0.421; H 2.996 1.806 -0.450; H 3.279 2.028 -2.187; H 2.467 0.579 -1.606; C 3.073 0.066 3.075; C 1.628 0.361 2.698; C 0.677 -0.285 3.697; C 1.398 1.864 2.640; O 1.445 -0.243 1.418; H 3.246 -1.011 3.089; H 3.305 0.470 4.063; H 3.751 0.515 2.348; H 0.837 -1.365 3.719; H -0.357 -0.089 3.412; H 0.845 0.108 4.702; H 0.369 2.089 2.362; H 2.059 2.325 1.905; H 1.597 2.314 3.616"}}], "notes_on_the_results": {"remarks": ["The dimer is bridged by 2 OtBu."]}, "run_times": ["search over shapes, conformers and spins, with the learned potential OrbMol-v2, 2 runs (43 to 86 atoms): 758 to 1,941 s each on 4 vCPUs (AMD EPYC, Intel Xeon).", "PBE0-D3(BJ) relaxations and vibrations, in the DFT code (86 atoms): 191 s on one H200.", "single points in four functionals, with PBE0's charges and bond orders, in the DFT code (86 atoms): 75 s on one H200.", "PBE0-D3(BJ) relaxations and vibrations, in the DFT code (43 atoms): 931 s on 16 vCPUs (AMD EPYC).", "single points in four functionals, with PBE0's charges and bond orders, in the DFT code (43 atoms): 402 s on 16 vCPUs (AMD EPYC).", "PBE0 single points without and with spin–orbit coupling, in the DFT code (86 atoms): 83 s on 32 vCPUs (AMD EPYC).", "PBE0 single points without and with spin–orbit coupling, in the DFT code (43 atoms): 42 s on 16 vCPUs (AMD EPYC)."]}